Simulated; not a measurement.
{"material": "amorphous Ge₃₈Se₅₇S₅", "family": "selector and phase-change alloys", "design": {"base": "Se", "second": "Ge", "second_percent": 38, "third": "S", "third_percent": 5, "fourth": null, "fourth_percent": 0}, "nominal_atomic_percent": {"Ge": 38.0, "S": 5.0, "Se": 57.0}, "method": "One cell of this glass, which learned potentials quenched from the melt and DFT then relaxed. One cell's values scatter about the glass's. The melts were cooled under a load, which was chosen to bring six trial glasses near their measured densities. So fast a quench leaves more disorder than a real glass has, and the composition may really crystallise or unmix. VASP then calculated the cells in r²SCAN+rVV10 at one k-point, without spin. A cell counts as relaxed if no force is over 0.15 eV/Å. A learned potential proposes how the ions follow a strain or a field, and directions in which it slides are pinned. That can leave one cell's modulus a fifth too high. The moduli are Voigt's averages, an upper bound. Neighbours are counted within 0.4 Å of the sum of their covalent radii but not across four-membered rings, and their means are over the atoms. The mean bond length averages each kind of bond's median. The formation energy is from the elements' crystals and molecules, whose runs had their own cutoff and k-meshes, with no correction. The electrons' responses are plain r²SCAN's. The spectrum is of independent electrons on a finer mesh, with the empty bands raised by HSE06's shift. Tauc's line is fitted where α is 100,000 to 400,000 per cm. The index is at 1550 nm, from that spectrum alone. The index leaves out the defects' absorption, below the Tauc gap or under 0.25 eV in r²SCAN. A nearly gapless cell's index can be a fifth from the others'.", "check_against_measurements": {"summary": "Against measurements on chalcogenide films and glasses, this method's mean error, and its root-mean-square error in a change, were: density 3% low and 4% (32 cases, and 1 with no value); Young's modulus 14% low and 20% (32 cases); index 7% high and 11% (18 cases); dielectric constant κ 4% high and 24% (8 cases, and 2 with no value); Tauc gap 22% low and 29% (27 cases). Over amorphous materials of all sorts, they were 1% high and 2% for 50 bond lengths, and 1% high and 13% for 53 coordination numbers. Between like materials the Tauc gap did no better than predicting no change. There were too few cases to judge dielectric constant κ. No formation energy or thermal conductivity was compared.", "properties": {"density": {"bar": "met", "least_change_taken_as_resolved": "10%"}, "Young's modulus": {"bar": "missed, with an error in a change of 20%, against a bar of 13% and 44% for predicting no change", "least_change_taken_as_resolved": "22%"}, "refractive index": {"bar": "missed, with an error in a change of 11%, against a bar of 3.5% and 22% for predicting no change", "least_change_taken_as_resolved": "13%"}, "mean bond length": {"bar": "missed, with an error in a change of 2.7% among films, against a bar of 2% and 22% for predicting no change", "least_change_taken_as_resolved": "4%"}, "mean coordination number": {"bar": "missed, with an error in a change of 13% (15% among films), against a bar of 10% and 69% for predicting no change", "least_change_taken_as_resolved": "17%"}}, "failed": {"Tauc gap, between like materials": "an error in a change of 29%, against a bar of 9% and 24% for predicting no change"}}, "atoms_in_the_cell": {"Ge": 38, "S": 5, "Se": 57}, "density_g_per_cm3": 4.309, "youngs_modulus_gpa": 21.063, "mean_coordination": 2.78, "mean_bond_length_angstrom": 2.387, "formation_energy_ev_per_atom": -0.194, "static_dielectric_constant": 12.137, "refractive_index": 2.735, "tauc_gap_ev": 1.287, "bulk_modulus_gpa": 15.885, "shear_modulus_gpa": 8.234, "electronic_dielectric_constant": 7.328, "hse06_gap_between_levels_at_gamma_ev": 1.355, "failures": [], "structure_from_the_learned_potential": {"cubic_cell_side_angstrom": 14.179, "positions_angstrom": {"Ge": [[5.199, 7.65, 9.153], [4.204, 4.41, 0.609], [8.148, 7.489, 7.277], [7.355, 7.128, 1.214], [0.739, 3.685, 14.013], [10.441, 12.752, 2.806], [5.628, 10.147, 6.715], [3.323, 10.659, 0.944], [11.478, 2.017, 2.096], [3.759, 0.938, 5.739], [0.796, 11.79, 6.131], [3.92, 13.452, 7.506], [10.412, 5.691, 1.731], [8.389, 1.476, 7.437], [11.467, 3.864, 8.639], [5.842, 6.43, 11.939], [13.586, 7.908, 8.936], [2.122, 10.646, 3.595], [0.122, 2.063, 10.481], [4.711, 13.423, 13.917], [11.56, 11.365, 13.981], [9.305, 8.491, 3.799], [12.829, 1.026, 0.006], [5.072, 2.946, 6.455], [14.095, 6.531, 6.197], [3.161, 14.168, 10.992], [1.604, 3.438, 7.234], [9.714, 1.339, 4.612], [10.888, 1.132, 10.693], [12.497, 9.866, 5.049], [5.047, 2.832, 3.093], [0.157, 4.566, 3.165], [9.247, 6.132, 12.471], [10.313, 7.064, 10.381], [5.009, 11.689, 12.306], [7.275, 0.368, 10.753], [12.216, 10.03, 11.318], [8.009, 12.992, 13.641]], "S": [[3.49, 4.577, 6.776], [3.506, 11.973, 10.741], [8.219, 5.264, 2.022], [9.217, 6.085, 8.718], [6.465, 13.243, 1.088]], "Se": [[12.192, 7.883, 6.943], [12.611, 12.535, 1.562], [9.868, 3.023, 6.361], [1.712, 9.63, 5.653], [4.362, 0.611, 3.484], [6.009, 12.444, 7.709], [1.595, 3.68, 9.638], [10.05, 10.559, 4.697], [7.943, 9.744, 7.761], [3.29, 4.466, 2.771], [3.882, 1.084, 9.073], [10.252, 9.421, 10.147], [9.28, 11.302, 0.616], [1.78, 12.562, 8.103], [12.735, 1.55, 8.785], [7.379, 4.668, 12.116], [1.475, 1.54, 5.85], [2.593, 12.898, 0.554], [9.307, 6.712, 5.338], [8.735, 0.881, 12.842], [13.66, 4.221, 6.401], [0.718, 1.754, 1.185], [12.677, 11.762, 6.591], [8.545, 8.099, 13.628], [5.941, 2.846, 0.89], [11.067, 7.892, 2.321], [11.597, 4.24, 3.244], [1.402, 7.105, 7.978], [1.286, 12.836, 4.049], [4.425, 10.712, 3.056], [5.085, 6.69, 0.218], [12.357, 9.175, 13.531], [0.849, 0.06, 11.511], [0.01, 9.895, 10.034], [11.965, 0.658, 4.138], [9.874, 3.318, 10.418], [1.315, 9.609, 1.612], [12.608, 6.321, 10.444], [11.816, 12.318, 11.835], [7.295, 11.937, 11.561], [13.225, 3.251, 12.312], [10.953, 5.04, 13.713], [6.815, 8.273, 10.832], [6.498, 3.707, 4.717], [7.117, 8.804, 2.859], [9.075, 1.682, 2.348], [9.281, 14.12, 9.097], [0.439, 6.921, 3.98], [6.639, 2.826, 8.312], [2.818, 4.095, 12.897], [3.983, 6.093, 10.539], [4.019, 9.521, 8.57], [4.597, 1.121, 12.556], [8.089, 14.13, 5.617], [0.164, 5.661, 0.91], [4.558, 9.643, 13.35], [5.996, 6.54, 7.189]]}}, "structure_relaxed_by_dft": {"cubic_cell_side_angstrom": 14.195, "positions_angstrom": {"Ge": [[5.175, 7.687, 9.189], [3.968, 4.302, 0.629], [8.103, 7.589, 7.293], [7.336, 7.19, 1.147], [0.621, 3.699, 13.967], [10.457, 12.566, 2.87], [5.547, 10.291, 6.845], [3.413, 10.685, 0.937], [11.441, 2.109, 1.981], [3.751, 1.026, 5.626], [0.778, 11.902, 6.069], [3.856, 13.665, 7.506], [10.414, 5.77, 1.686], [8.444, 1.374, 7.428], [11.555, 3.803, 8.574], [5.844, 6.497, 12.041], [13.621, 7.875, 8.905], [2.081, 10.618, 3.559], [0.064, 2.023, 10.703], [4.786, 13.528, 13.906], [11.641, 11.112, 14.15], [9.305, 8.531, 3.778], [12.891, 0.959, 0.063], [5.076, 2.964, 6.452], [14.009, 6.395, 6.136], [3.176, 0.128, 11.02], [1.484, 3.201, 7.373], [9.847, 1.329, 4.58], [10.914, 1.049, 10.679], [12.529, 9.883, 5.038], [5.153, 2.817, 3.108], [0.214, 4.596, 3.122], [9.245, 6.241, 12.432], [10.294, 7.132, 10.342], [5.061, 11.794, 12.282], [7.39, 0.352, 10.731], [12.265, 9.996, 11.33], [8.126, 13.024, 13.677]], "S": [[3.527, 4.45, 7.039], [3.588, 12.141, 10.681], [8.235, 5.346, 1.997], [9.172, 6.142, 8.7], [6.544, 13.297, 1.064]], "Se": [[12.197, 7.909, 6.947], [12.674, 11.955, 1.884], [9.978, 2.935, 6.439], [1.536, 9.658, 5.636], [4.634, 0.535, 3.503], [5.944, 12.636, 7.839], [1.403, 3.847, 10.201], [9.999, 10.592, 4.739], [7.882, 9.848, 7.852], [3.338, 4.373, 2.977], [3.548, 1.328, 9.044], [10.297, 9.497, 10.09], [9.312, 11.278, 0.684], [1.764, 12.629, 8.057], [12.864, 1.531, 8.835], [7.42, 4.736, 12.099], [1.527, 1.692, 5.416], [2.697, 12.945, 0.594], [9.289, 6.794, 5.366], [8.861, 0.881, 12.843], [13.462, 4.146, 6.201], [0.717, 1.816, 1.219], [12.663, 11.863, 6.501], [8.582, 8.195, 13.614], [5.974, 2.926, 0.92], [11.109, 7.954, 2.344], [11.628, 4.317, 3.143], [1.339, 6.909, 7.946], [1.376, 12.865, 3.976], [4.411, 10.618, 3.105], [5.107, 6.729, 0.234], [12.304, 8.935, 13.461], [0.898, 0.027, 11.671], [0.051, 9.852, 10.037], [12.085, 0.739, 3.974], [9.823, 3.195, 10.313], [1.369, 9.612, 1.503], [12.574, 6.348, 10.445], [11.961, 12.248, 12.083], [7.388, 11.975, 11.592], [12.92, 2.945, 12.546], [10.996, 5.21, 13.669], [6.812, 8.322, 10.851], [6.595, 3.694, 4.767], [7.155, 8.872, 2.806], [9.05, 1.828, 2.409], [9.349, 13.995, 9.05], [0.461, 6.944, 3.974], [6.628, 2.593, 8.322], [2.465, 3.981, 12.501], [4.016, 6.115, 10.597], [3.923, 9.549, 8.66], [4.666, 1.239, 12.544], [8.245, 14.076, 5.576], [0.268, 5.716, 0.856], [4.674, 9.731, 13.333], [5.954, 6.634, 7.176]]}}, "run_times": ["melt and quench on a learned NEP in LAMMPS, and an anneal on PET-MAD-S 1.6, 6 runs (100 atoms): 1,084 to 1,241 s each on 4 vCPUs (AMD EPYC).", "r²SCAN+rVV10 relaxation in VASP, 6 runs (100 atoms): 695 to 1,880 s each on 16 vCPUs (AMD EPYC, Intel Xeon).", "r²SCAN response to a field in VASP, 4 runs (100 atoms): 1,166 to 2,635 s each on 16 vCPUs (AMD EPYC, Intel Xeon).", "r²SCAN+rVV10 force constants in VASP, 4 runs (100 atoms): 455 to 734 s each on 16 vCPUs (AMD EPYC, Intel Xeon).", "r²SCAN+rVV10 elastic constants in VASP, 6 runs (100 atoms): 869 to 1,603 s each on 16 vCPUs (AMD EPYC, Intel Xeon).", "HSE06 levels in VASP, 4 runs (100 atoms): 156 to 237 s each on 16 vCPUs (AMD EPYC, Intel Xeon).", "r²SCAN optical spectrum in VASP, 4 runs (100 atoms): 372 to 556 s each on 16 vCPUs (AMD EPYC, Intel Xeon)."]}